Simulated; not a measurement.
{"material": "amorphous Si oxynitride with 69% N", "nominal_atomic_percent": {"N": 41.26, "O": 18.54, "Si": 40.21}, "how_its_cells_were_made": "The learned potential PET-MAD-S 1.6 cooled 6 melts of about 102 atoms (starting temperature 3600 to 4400 K) at 78 to 97 K/ps, with its pressure corrected to DFT's, to 45% of their starting temperature, and then to 300 K in a few ps. VASP, in r²SCAN+rVV10 without spin, then relaxed each glass's atoms and volume at 0 K. Springs kept the hot anions from pairing. So fast a quench leaves more disorder than a real glass has, and the composition may really crystallise or unmix.", "cell": "Number 5 of 6. One cell's values scatter about the glass's.", "atoms_in_the_cell": {"N": 42, "O": 19, "Si": 41}, "structure": {"method": "A learned potential's quench, last relaxed in r²SCAN+rVV10 by our DFT code.", "cubic_cell_side_angstrom": 10.925, "positions_angstrom": {"N": [[0.41, 0.3, 6.2], [10.78, 0.41, 0.28], [9.57, 10.85, 4.59], [8.16, 5.15, 10.54], [9.75, 7.87, 7.32], [8.05, 7.02, 3.08], [7.09, 0.81, 3.07], [0.24, 8.36, 5.08], [9.86, 2.91, 10.73], [1.73, 8.05, 7.46], [1.77, 4.2, 4.53], [8.81, 0.18, 8.75], [8.15, 5.78, 8.02], [2.28, 10.68, 8.29], [4.3, 9.01, 7.77], [2.05, 8.07, 10.21], [10.2, 5.23, 3.31], [2.96, 7.03, 5.19], [5.91, 5.16, 1.17], [4.34, 1.14, 7.22], [7.99, 6.61, 5.41], [4.58, 6.71, 7.35], [5.89, 2.23, 5.05], [10.43, 6.82, 9.67], [10.87, 2.55, 4.66], [7.43, 2.87, 0.98], [5.13, 4.98, 5.32], [9.49, 1.38, 2.2], [0.06, 9.59, 9.12], [9.01, 9.55, 2.31], [4.46, 0.2, 3.49], [0.21, 1.56, 8.74], [7.47, 4.35, 3.65], [7.82, 2.99, 8.81], [1.49, 7.11, 2.83], [7.08, 8.47, 7.44], [6.06, 7.22, 9.7], [0.72, 3.2, 1.92], [1.68, 9.92, 3.84], [7.03, 0.56, 7.16], [5.27, 3.13, 2.64], [7.33, 7.75, 0.77]], "O": [[4.01, 5.71, 2.99], [3.19, 4.26, 1.02], [1.45, 3.54, 10.19], [9.18, 2.02, 6.61], [8.03, 0.23, 0.53], [0.59, 5.98, 6.21], [5.54, 7.5, 4.29], [2.47, 1.5, 4.51], [7.33, 9.31, 4.44], [5.59, 4.34, 7.98], [2.95, 4.81, 6.85], [10.35, 4.39, 8.7], [10.05, 7.28, 1.39], [7.43, 3.92, 6.26], [3.27, 10.1, 5.77], [0.91, 5.67, 0.75], [1.77, 2.41, 6.87], [8.56, 8.7, 9.67], [6.41, 9.89, 9.53]], "Si": [[0.93, 6.98, 10.55], [6.72, 3.93, 2.11], [0.23, 10.08, 4.92], [1.64, 8.17, 4.04], [7.41, 10.13, 8.19], [5.55, 7.86, 8.15], [6.42, 3.86, 4.98], [4.46, 4.54, 1.97], [9.32, 5.56, 9.26], [8.61, 7.96, 1.84], [4.47, 6.3, 4.41], [8.23, 3.41, 10.5], [8.21, 7.18, 6.99], [0.3, 3.81, 3.57], [10.07, 1.3, 5.48], [7.84, 1.4, 1.68], [3.34, 7.82, 6.88], [5.7, 1.27, 6.41], [5.48, 1.47, 3.5], [10.38, 0.21, 9.51], [1.61, 2.6, 5.26], [1.28, 0.96, 7.53], [8.19, 10.44, 3.65], [3.06, 10.91, 4.31], [0.32, 7.56, 6.56], [7.02, 8.54, 10.25], [10.57, 2.04, 1.11], [9.93, 8.31, 8.95], [7.15, 7.72, 4.35], [0.14, 6.42, 2.33], [3.7, 10.56, 7.33], [0.05, 3.09, 9.45], [1.63, 4.1, 0.77], [4.57, 5.09, 6.95], [9.51, 10.79, 1.27], [6.75, 6.2, 0.08], [1.7, 9.13, 8.87], [8.27, 1.55, 7.87], [2.01, 5.44, 5.66], [8.58, 5.67, 3.95], [7.24, 4.31, 7.81]]}}, "density": {"method": "The volume that VASP's r²SCAN+rVV10 gave after the learned potential's quench.", "known_error": "It was 4% from the measured density (root mean square) in 45 oxide glasses and dense films.", "g_per_cm3": 2.6}, "thermal_conductivity": {"method": "Calculated by the harmonic theory of Allen and Feldman, in r²SCAN+rVV10 without spin, by our plane-wave PAW DFT code. That relaxed the cell's atoms again at its volume, to 0.003 eV/Å, and found its force constants by perturbation theory, at 500 eV and Γ. They were interpolated to 4×4×4 wavevectors, with the long-ranged forces of the Born charges. A mode's diffusivity sums its couplings to the others by the heat flux, and we gave that sum's delta function a Gaussian's standard deviation of 1.7 meV, which is four spacings of the lower half of the modes. The modes have Bose–Einstein statistics, and the structure is frozen at every temperature. Anharmonicity, the long free paths of sound waves, any electrons' heat and a film's interfaces are left out.", "known_error": "It usually reads low, and it failed its check on films. For about 55 bulk oxide glasses at room temperature, it gave a median 0.8 of the measured value, and 0.65 to 1.1 for eight in ten. About a quarter of those were measured as diffusivities, which we multiplied by our own heat capacities. For 19 oxide and nitride films the median was 0.8 too, but that range was 0.5 to 1.6, and it predicted the changes between one laboratory's films no better than assuming none. In–Zn and In–Ga–Zn oxides read 0.45 to 0.75, and no oxide of Hf or Zr could be checked. Other temperatures are nearly unchecked, and the cold values can be much lower still, as Si₃N₄'s was at 100 K.", "cautions": ["Some of these results are doubtful; see the notes after them."], "at_300_k_w_per_m_k": 1.03, "along_x_y_and_z_at_300_k_w_per_m_k": [0.983, 1.15, 0.95], "by_temperature_w_per_m_k": {"100 K": 0.392, "150 K": 0.619, "200 K": 0.794, "250 K": 0.927, "300 K": 1.03, "400 K": 1.17, "500 K": 1.26, "600 K": 1.31}, "notes_on_the_results": {"cautions": ["In this cell, halving or doubling the Gaussian changes the value at 100 K by 10%."]}}, "dielectric_response": {"method": "Perturbation theory in r²SCAN+rVV10 by our DFT code, on a shifted 2×2×2 mesh, with the ions' part from the harmonic modes at Γ. One soft mode can dominate that part in a cell.", "known_error": "These weren't themselves checked against measurements. In 356 oxide cells both constants were a median 2% above those of a method in VASP, whose static constant erred by about 25% against measured oxides. That one was 1.6 to 1.8 times too high for five of nine films with much La or Zr, and only 0.4 to 0.6 of the four highest measured constants, those of Nb₂O₅, SrTa₂O₆, LaLuO₃ and a bismuth borate.", "electronic_dielectric_constant": 3.25, "static_dielectric_constant": 6.31, "mean_born_charges_e": {"N": -2.22, "O": -1.86, "Si": 3.14}}, "run_times": ["r²SCAN+rVV10 relaxation, perturbation theory with a field and Allen–Feldman sums in our DFT code (102 atoms): 297 s on 16 vCPUs (AMD EPYC)."]}